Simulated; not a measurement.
{"formula": "La3Pt4Sn4", "space_group": "Immm", "property": "electric field gradients and quadrupole couplings", "method": {"name": "r²SCAN", "program": "dft", "known_error": "These runs use's own PAW data, which differ from the ground state's."}, "notes": ["The gradients are for atoms at rest. Vzz is the tensor's principal value of largest size. A coupling is the size of eQVzz/h, for the isotope's tabulated quadrupole moment Q (Stone, IAEA, INDC(NDS)-0833, 2021). A site's number counts its element's sites in the structure's order.", "Spin–orbit coupling is left out, which can move the gradients at and beside Pt and Sn. In our tests it moved some heavy elements' by next to nothing, and Bi's in Bi₂Se₃ by over half."], "caution": "Some of these results are doubtful; see the notes after them.", "values": {"sites": {"La1": {"Vzz_1e21_V_per_m2": 4.23, "asymmetry": 0.53, "isotope": "139La", "quadrupole_coupling_size_MHz": 21.1, "highest_NQR_line_MHz": 4.38}, "La2": {"Vzz_1e21_V_per_m2": -10.4, "asymmetry": 0.29, "isotope": "139La", "quadrupole_coupling_size_MHz": 52.0, "highest_NQR_line_MHz": 11.1}, "Pt1": {"Vzz_1e21_V_per_m2": 28.6, "asymmetry": 0.44, "Vzz_axis": "along a"}, "Pt2": {"Vzz_1e21_V_per_m2": 9.77, "asymmetry": 0.48, "Vzz_axis": "along b"}, "Sn": {"Vzz_1e21_V_per_m2": 9.28, "asymmetry": 0.31}}}, "structure": {"cell": {"a": 4.345, "b": 7.611, "c": 15.434}, "sites": [["La", "2a", 0, 0, 0], ["La", "4j", 0.5, 0, 0.3833], ["Pt", "4h", 0, 0.1974, 0.5], ["Pt", "4i", 0, 0, 0.2191], ["Sn", "8l", 0, 0.3003, 0.3303]], "relaxed_in": "r²SCAN", "starting_structure": "a calculated one from the Alexandria database"}, "ground_state": {"method": "r²SCAN", "program": "dft", "energy_above_hull_meV_per_atom": 53, "magnetic_order": "none"}, "notes_on_the_results": {"notes": ["By Löwdin's projections in the DFT code, Pt1's d orbitals hold 9.03 electrons, and dxy + dx²−y² − (dxz + dyz)/2 − dz² is +0.01, with z along the axis of Vzz; Pt2's d orbitals hold 9.02 electrons, and dxy + dx²−y² − (dxz + dyz)/2 − dz² is +0.06, with z along the axis of Vzz. These counts move charge from anions to cations, so they compare only between sites with like neighbours, and to about 0.03 electron. A positive imbalance makes Vzz more positive, but uneven p orbitals, which aren't counted, often outweigh it.", "The gradient at Pt1 and Pt2 is what is left of large parts that cancel.", "At La1, La2 and Sn, a coarser mesh of k-points may change the gradient by up to a quarter, or by 0.04 × 10²¹ V/m² where it is small.", "We haven't compared a gradient at Pt1 and Pt2 with measurement, so the known error doesn't cover it."]}, "run_times": {"this_property": ["r²SCAN single point with electric field gradients (11 atoms, 960 k-points): 3.0 min on 4 vCPUs (Intel Xeon).", "r²SCAN single point with electric field gradients on a coarser k-mesh as a check (11 atoms, 384 k-points): 75 s on 4 vCPUs (Intel Xeon).", "r²SCAN single point (11 atoms, 384 k-points): 17 s on 16 vCPUs (AMD EPYC).", "Together these used 21 vCPU-minutes."]}}